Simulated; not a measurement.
{"formula": "Cs3Sr2UTe6", "space_group": "C2/m", "property": "magnetic ordering temperature, exchange couplings and magnons", "method": {"name": "r²SCAN+rVV10 fit to collinear orders' energies, with a classical Monte Carlo", "program": "The DFT code and UppASD 6.0.2", "known_error": "Our tests had too few crystals with such spins to give its error."}, "notes": ["These values belong to the calculated collinear order, which may well not be the real one, and another order would have others.", "The couplings are from the energies of collinear orders, with the relaxed crystal held. 10 runs were made, in cells of up to 24 atoms. The k-meshes have 12 points.", "The Curie–Weiss temperature is much rougher than an ordering temperature, and can have the wrong sign where couplings compete.", "With the same couplings, quantum spins S would have mean-field and Curie–Weiss temperatures (S + 1)/S times as large as these classical ones.", "The remaining notes are on the crystal's structure and ground state.", "A partly filled 5f shell has several states in r²SCAN, and a calculation can end in one that is up to 0.1 eV per atom above the lowest, with another gap and another ranking of the magnetic orders.", "The ground state's moments on uranium are the spins alone, without the orbital moments that spin–orbit coupling brings. The real moments on uranium, and their order, may be quite different, or they may vanish.", "With moments on an open 5f shell, the gap in r²SCAN+rVV10 was typically one to two thirds of HSE06's in our tests, both without spin–orbit coupling, which may narrow them.", "r²SCAN+rVV10 can choose the wrong magnetic order, or give one to a crystal that really has none."], "caution": "Some of these results are doubtful; see the notes after them.", "structure": {"cell": {"a": 8.166, "b": 14.097, "c": 9.206, "beta": 107.03}, "sites": [["Cs", "2a", 0, 0, 0], ["Cs", "4g", 0, 0.3224, 0], ["Sr", "4h", 0, 0.1651, 0.5], ["U", "2d", 0, 0.5, 0.5], ["Te", "4i", 0.2643, 0, 0.7006], ["Te", "8j", 0.2169, 0.3475, 0.6948]], "relaxed_in": "r²SCAN+rVV10", "starting_structure": "a calculated one from the Alexandria database"}, "values": {"neel_temperature_K": null}, "ground_state": {"method": "r²SCAN+rVV10", "program": "dft", "energy_above_hull_meV_per_atom": 6, "magnetic_order": "antiferromagnetic"}, "notes_on_the_results": {"notes": ["The fit is too poor for any of the figures below to be given as a value. Such a misfit comes from couplings of more than two spins, from orbitals that are filled differently in different orders, or from longer couplings than could be fitted.", "They are fitted to E = −Σ J e·e over pairs of unit vectors, so a positive J favours parallel spins. There are 3 couplings, out to 9.2 Å, which take in those of longer bonds. Of the couplings, 1 is too small to tell from none, and taken as none. The fit misses the energies by 1.00 meV per spin, where those energies span 7.4 meV per spin. The spins are U 1.0 μB, as their shares of the net moment when all are parallel. Spin–orbit coupling is left out, and the functional describes the f moments of U badly, so what follows may be far from the truth.", "The chief couplings in meV, each with the first atom's number of such neighbours and how their spins lie: U–U −1.44 (4 at 8.15 Å, half opposed), −1.63 (2 at 8.17 Å, opposed).", "All of one atom's couplings add up to: U +3.25 meV. In such a sum each counts as positive where it favours this order. In the model, parallel spins lie 6.1 meV per spin above this order, with the structure held.", "Cooled in UppASD, the model ends in a spiral or canted state, 0.63 meV per spin below this order. That gain is 28.0% of the cooled state's energy. In that state the U–U pairs at 8.15 Å that are parallel in this order have a mean cosine of −0.50, and the U–U pairs at 8.17 Å that are opposed in this order have a mean cosine of −0.50. The gain is under twice what the fit misses its own energies by, so it doesn't show which state is really lower.", "In a classical Monte Carlo (UppASD) the cooled state orders at 5.3 K, against 17 K in mean field. That state isn't the collinear order that was calculated. In one direction its order has next to no stiffness, since its layers or chains are hardly coupled or since couplings cancel, and a lone layer or chain of such spins never quite orders. So the Monte Carlo's figure is only an estimate: the temperature at which the order spreads across the finite sample that was simulated, or across one of its layers. Whether and where the real crystal orders would depend on its anisotropy and on quantum fluctuations, which are left out. The Curie–Weiss temperature is −35 K for these classical spins."]}, "run_times": {"this_property": ["r²SCAN+rVV10 single point, 10 runs (24 atoms, 12 k-points, spin-polarised): 10 to 36 s each on 16 vCPUs, summing to 3.7 min.", "UppASD, classical Heisenberg Monte Carlo temperature scan with the model's ground state (2 spins and 6 couplings per cell, supercells of some thousands of spins): 42 s on 16 vCPUs (Intel Xeon).", "Together these used 70 vCPU-minutes."]}}